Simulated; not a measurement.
{"formula": "Cd2SnGeAs4", "space_group": "I-4", "property": "surface energy and work function", "of": {"face": "(0 0 1)", "terminations": ["2 As, with CdGe at 1.39 Å beneath it as cut", "CdSn, with 2 As at 1.52 Å beneath it as cut"]}, "method": {"name": "r²SCAN+rVV10 on a slab", "program": "dft", "known_error": "In our r²SCAN tests, work functions were 0.2 eV too low on average and up to 0.7 (37 faces of 16 crystals), and five elements' mean surface energies within 21% of measurement; compounds' are untested."}, "notes": ["The surface stress is rough: in our test on one face of a metal, it went from 0.8 to 1.9 N/m with the mesh and the thickness.", "The cut breaks 5.5 Cd–As (2.63 Å) and 5.5 Sn–As (2.61 Å) bonds per nm², for the two new faces together.", "The slab's two sides differ, so its energy and stress are their means, and any pair of numbers is in the order of the terminations.", "The slab is bare and stoichiometric. A learned potential (PET-OMat) chose its cut and starting positions, from which r²SCAN+rVV10 relaxed it, with its middle held. A reconstruction may have been missed, and no other thickness was tried.", "The values leave out spin–orbit coupling."], "caution": "Some of these results are doubtful; see the notes after them.", "structure": {"cell": {"a": 6.034, "c": 11.614}, "sites": [["Cd", "2a", 0, 0, 0], ["Cd", "2c", 0, 0.5, 0.25], ["Sn", "2b", 0, 0, 0.5], ["Ge", "2d", 0, 0.5, 0.75], ["As", "8g", 0.2337, 0.264, 0.6306]], "relaxed_in": "r²SCAN+rVV10", "starting_structure": "a calculated one from the Materials Project", "slab": {"atoms": 48, "thickness_A": 17.4, "surface_cell": {"a": 8.53, "b": 8.53, "gamma": 90.0}}}, "values": {"mean_surface_energy_J_per_m2": 0.88, "work_function_eV": null, "mean_tensile_surface_stress_averaged_over_directions_N_per_m": 1.0, "outer_atoms_move_out_from_slab_middle_A": [{"As": {"least": -0.35, "greatest": 0.21}}, {"Cd": {"least": -0.79, "greatest": -0.31}, "Sn": {"least": -0.43, "greatest": 0.45}}]}, "ground_state": {"method": "r²SCAN+rVV10", "program": "dft", "energy_above_hull_meV_per_atom": 3, "magnetic_order": "none"}, "notes_on_the_results": {"notes": ["The crystal has next to no gap, but the slab has one of 0.23 eV, and its Fermi level is taken at the middle of that. So its levels are unreliable, and aren't given as values.", "Relaxing forms new As–As bonds of 2.31 Å, and doubles the face's cell.", "It moves Cd atoms by up to 1.4 Å, so the values are of a face that has rearranged, and may no longer end as it was cut.", "Another cut of this face gives 0.79 J/m², as the mean of its two sides.", "Another cut of this face gives 0.87 J/m², as the mean of its two sides.", "The remaining notes are on the crystal's structure and ground state.", "In r²SCAN+rVV10, a gap as narrow as this crystal's is often half the real one, or less."]}, "run_times": {"this_property": ["The learned potential PET-OMat, first guess at the structure, which DFT may not use (8 atoms): 7 s on 4 vCPUs (AMD EPYC).", "The learned potential PET-OMat, screening and relaxations of candidate slabs, 3 runs (at most 112 atoms): from 49 s (1 face) to 7.2 min (14 faces) on 16 vCPUs (AMD EPYC), summing to 9.0 min.", "r²SCAN+rVV10 relaxation in a fixed cell, 7 runs (cell with vacuum): from 92 s (24 atoms, 25 k-points, 6 steps) to 5.5 min (48 atoms, 25 k-points, 10 steps) on 16 vCPUs (AMD EPYC), summing to 25 min.", "r²SCAN+rVV10 single point, 12 runs: from 29 s (8 atoms, 1,024 k-points) to 4.6 min (48 atoms, 49 k-points, cell with vacuum) on 16 vCPUs (AMD EPYC), summing to 27 min.", "r²SCAN+rVV10 single point with band energies, 5 runs (cell with vacuum): from 77 s (24 atoms, 64 k-points, bands at 20 k-points) to 8.0 min (48 atoms, 49 k-points, bands at 20 k-points) on 16 vCPUs (AMD EPYC), summing to 21 min.", "Together these used 22 vCPU-hours.", "These runs were for 7 cuts of its faces together."]}}